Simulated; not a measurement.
{"formula": "Li2GeF6", "space_group": "P4_2/mnm", "property": "point defect", "of": {"defect": "S on F's site", "site": ["F", "8j", 0.3096, 0.3096, 0.3493]}, "method": {"name": "HSE06 supercell at one k-point, with the atoms held where r²SCAN left them after a search in PBEsol, and corrected for its size", "program": "VASP 6.6.1, with our DFT code for the band gap and the permittivities, and pydefect 0.10.1 for the correction"}, "notes": ["The remaining notes are on the crystal's structure and ground state.", "The gap of a halide in r²SCAN is typically 25 to 35% too narrow, by our tests."], "caution": "Some of these results are doubtful; see the notes after them.", "structure": {"cell": {"a": 4.558, "c": 8.756}, "sites": [["Li", "4e", 0, 0, 0.3384], ["Ge", "2a", 0, 0, 0], ["F", "4f", 0.2805, 0.2805, 0], ["F", "8j", 0.3096, 0.3096, 0.3493]], "relaxed_in": "r²SCAN", "starting_structure": "a calculated one from the Materials Project"}, "values": {"host_band_gap_eV": 8.81, "stable_charges": [3, 2, 1, 0, -1], "further_charges_may_be_stable": true, "transition_levels": [{"charges": "+3/+2", "above_valence_band_eV": 2.3, "below_conduction_band_eV": 6.51}, {"charges": "+2/+1", "above_valence_band_eV": 3.08, "below_conduction_band_eV": 5.73}, {"charges": "+1/0", "above_valence_band_eV": 3.57, "below_conduction_band_eV": 5.25}, {"charges": "0/-1", "above_valence_band_eV": 5.57, "below_conduction_band_eV": 3.24}]}, "ground_state": {"method": "r²SCAN", "program": "our DFT code", "energy_above_hull_meV_per_atom": 0, "magnetic_order": "none"}, "notes_on_the_results": {"notes": ["Charges from +3 to −1 were calculated, in a supercell of 90 atoms whose images lie 9.9 Å apart. There, at one mean-value k-point, away from Γ, VASP relaxed 20 defect structures with PBEsol, and then, with r²SCAN, the best at each charge that the defect held. A relaxation stops, often at its first step in the second functional, once it is predicted to gain under 4 meV more in the first or 8 meV in the second, and that gain is counted. One that runs out of steps may have up to 50 meV left. The size correction (after Kumagai and Oba) uses a static permittivity of 5.6 to 6.3 by axis. Of two sites it is on the one that is lowest at a charge of −1, by 0.27 eV in PBEsol. Its other charges were started only there, and on another site its levels may differ.", "VASP then ran HSE06 on five of the defect's structures and on the perfect cell, with the atoms held. Those are the states that were stable in r²SCAN or might become so, and the hybrid hasn't tested any other charge. The valence-band top is the perfect cell's highest level, moved by r²SCAN's step from its k-point to the true top, and the gap of 8.8 eV is HSE06's by our DFT code.", "As the Fermi level rises through the gap, the defect's charge goes from +3 to +2, then +1, then 0, then −1. (+3/+2) lies 2.30 eV above the valence-band top and 6.51 eV below the conduction-band bottom. (+2/+1) lies 3.08 eV above the valence-band top and 5.73 eV below the conduction-band bottom. (+1/0) lies 3.57 eV above the valence-band top and 5.25 eV below the conduction-band bottom. (0/−1) lies 5.57 eV above the valence-band top and 3.24 eV below the conduction-band bottom.", "Counting from the valence-band top, the study from r²SCAN's energies, in the same gap, has (+3/+2) at 2.11 eV; (+2/+1) at 3.11 eV; (+1/0) at 3.37 eV; (0/−1) at 5.62 eV.", "At a charge of −1, it has 1 Ge at 2.10 Å and 2 Li at 2.20 to 2.24 Å, where F had 1 Ge at 1.80 Å and 2 Li at 2.00 to 2.05 Å, and lies 0.3 Å off the site. At a charge of 0, with one unpaired electron and 86% of the atoms' spin on one S, it has 1 Ge at 2.18 Å and 2 Li at 2.27 to 2.30 Å, where F had 1 Ge at 1.80 Å and 2 Li at 2.00 to 2.05 Å, and lies 0.3 Å off the site. At a charge of +1, it has 1 F at 1.73 Å, where F had 1 Ge at 1.80 Å and 2 Li at 2.00 to 2.05 Å (of which 2 Li are now 2.75 to 3.22 Å away and 1 Ge is now 2.27 Å away), and lies 0.7 Å off the site, and one Li atom has moved 2.0 Å away from the defect's site. At a charge of +2, with one unpaired electron and 78% of the atoms' spin on one S, it has 1 F at 1.61 Å, where F had 1 Ge at 1.80 Å and 2 Li at 2.00 to 2.05 Å (of which 2 Li are now 2.90 to 3.38 Å away and 1 Ge is now 2.39 Å away), and lies 0.7 Å off the site, and one Li atom has moved 2.3 Å away from the defect's site. At a charge of +3, it has 2 F at 1.61 to 1.67 Å, where F had 1 Ge at 1.80 Å and 2 Li at 2.00 to 2.05 Å (of which 2 Li are now 2.98 to 3.43 Å away and 1 Ge is now 2.80 Å away), and lies 1.3 Å off the site, and one Li atom has moved 2.4 Å away from the defect's site.", "At a charge of +3, HSE06 leaves a force of 0.8 eV/Å, net of any in the perfect cell, on an atom, so that state might gain up to some tenths of an eV by relaxing.", "No charge more positive than +3 was calculated, though it may reach one, so a level may be missing. Only the nearest neighbours are listed, so longer bonds may be left out.", "HSE06 often makes so wide a gap too narrow, by a few tenths of an eV or, in the widest, by over 2 eV, so levels may lie further from one edge or both than is given, and one just inside the true gap may be missed."], "on_the_method": {"known_error": "Only two deep acceptors' levels were checked, which were 0.06 and 0.13 eV deeper than measured."}}, "run_times": {"this_property": ["Our DFT code, r²SCAN single point (18 atoms, 75 k-points): 6 s on 4 vCPUs (AMD EPYC).", "Our DFT code, HSE06 single point with band energies (18 atoms, 32 k-points, bands at 1 k-point): 19 s on 16 vCPUs (Intel Xeon).", "Our DFT code, r²SCAN single point with band energies (18 atoms, 128 k-points, bands at 4 k-points): 16 s on 4 vCPUs (Intel Xeon).", "Our DFT code, r²SCAN DFPT Γ-point phonons, permittivity and Born charges with their ground state (18 atoms, 75 k-points, further k-points of its own for the field's response): 36 s on 16 vCPUs (AMD EPYC).", "pydefect, finite-size charge corrections, 24 runs: 2 to 4 s each on 4 vCPUs, summing to 52 s.", "Its runs, timed or not, include those on the perfect crystal, and the semilocal search for the defect's structures."]}}